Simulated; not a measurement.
{"material": "amorphous Sb₂₂Ge₈S₇₀", "family": "selector and phase-change alloys", "design": {"base": "S", "second": "Sb", "second_percent": 22, "third": "Ge", "third_percent": 8, "fourth": null, "fourth_percent": 0}, "nominal_atomic_percent": {"Ge": 8.0, "S": 70.0, "Sb": 22.0}, "method": "One cell of this glass, which learned potentials quenched from the melt and DFT then relaxed. One cell's values scatter about the glass's. The melts were cooled under a load, which was chosen to bring six trial glasses near their measured densities. So fast a quench leaves more disorder than a real glass has, and the composition may really crystallise or unmix. VASP then calculated the cells in r²SCAN+rVV10 at one k-point, without spin. A cell counts as relaxed if no force is over 0.15 eV/Å. A learned potential proposes how the ions follow a strain or a field, and directions in which it slides are pinned. That can leave one cell's modulus a fifth too high. The moduli are Voigt's averages, an upper bound. Neighbours are counted within 0.4 Å of the sum of their covalent radii but not across four-membered rings, and their means are over the atoms. The mean bond length averages each kind of bond's median. The formation energy is from the elements' crystals and molecules, whose runs had their own cutoff and k-meshes, with no correction. The electrons' responses are plain r²SCAN's. The spectrum is of independent electrons on a finer mesh, with the empty bands raised by HSE06's shift. Tauc's line is fitted where α is 100,000 to 400,000 per cm. The index is at 1550 nm, from that spectrum alone. The index leaves out the defects' absorption, below the Tauc gap or under 0.25 eV in r²SCAN. A nearly gapless cell's index can be a fifth from the others'.", "check_against_measurements": {"summary": "Against measurements on chalcogenide films and glasses, this method's mean error, and its root-mean-square error in a change, were: density 3% low and 4% (32 cases, and 1 with no value); Young's modulus 14% low and 20% (32 cases); index 7% high and 11% (18 cases); dielectric constant κ 4% high and 24% (8 cases, and 2 with no value); Tauc gap 22% low and 29% (27 cases). Over amorphous materials of all sorts, they were 1% high and 2% for 50 bond lengths, and 1% high and 13% for 53 coordination numbers. Between like materials the Tauc gap did no better than predicting no change. There were too few cases to judge dielectric constant κ. No formation energy or thermal conductivity was compared.", "properties": {"density": {"bar": "met", "least_change_taken_as_resolved": "10%"}, "Young's modulus": {"bar": "missed, with an error in a change of 20%, against a bar of 13% and 44% for predicting no change", "least_change_taken_as_resolved": "22%"}, "refractive index": {"bar": "missed, with an error in a change of 11%, against a bar of 3.5% and 22% for predicting no change", "least_change_taken_as_resolved": "13%"}, "mean bond length": {"bar": "missed, with an error in a change of 2.7% among films, against a bar of 2% and 22% for predicting no change", "least_change_taken_as_resolved": "4%"}, "mean coordination number": {"bar": "missed, with an error in a change of 13% (15% among films), against a bar of 10% and 69% for predicting no change", "least_change_taken_as_resolved": "17%"}}, "failed": {"Tauc gap, between like materials": "an error in a change of 29%, against a bar of 9% and 24% for predicting no change"}}, "atoms_in_the_cell": {"Ge": 8, "S": 70, "Sb": 22}, "density_g_per_cm3": 3.281, "youngs_modulus_gpa": 16.956, "mean_coordination": 2.36, "mean_bond_length_angstrom": 2.346, "formation_energy_ev_per_atom": -0.16, "static_dielectric_constant": 12.439, "refractive_index": 2.446, "tauc_gap_ev": 2.194, "bulk_modulus_gpa": 12.133, "shear_modulus_gpa": 6.691, "electronic_dielectric_constant": 6.494, "hse06_gap_between_levels_at_gamma_ev": 0.869, "failures": [], "structure_from_the_learned_potential": {"cubic_cell_side_angstrom": 13.913, "positions_angstrom": {"Ge": [[13.374, 10.153, 4.968], [4.657, 4.247, 8.174], [3.447, 7.512, 1.363], [4.04, 12.204, 5.793], [5.425, 2.685, 11.159], [10.824, 6.16, 12.312], [9.696, 0.433, 9.229], [4.824, 9.054, 10.146]], "S": [[5.037, 11.265, 10.073], [1.665, 11.509, 13.863], [4.334, 9.538, 1.61], [13.179, 11.406, 6.77], [5.4, 13.51, 3.082], [3.372, 4.705, 4.21], [13.43, 9.423, 11.856], [11.433, 4.819, 7.341], [10.925, 12.703, 1.265], [8.36, 12.34, 3.923], [10.384, 5.196, 0.337], [3.234, 2.294, 11.12], [11.469, 2.263, 12.553], [3.194, 5.869, 7.784], [11.948, 0.304, 9.377], [6.168, 8.189, 11.689], [13.865, 3.735, 1.066], [0.044, 6.493, 9.335], [10.541, 3.524, 3.345], [1.472, 10.273, 3.881], [6.215, 4.575, 6.604], [5.7, 4.63, 10.09], [8.774, 2.831, 5.884], [8.037, 9.018, 2.85], [8.022, 7.021, 6.017], [2.24, 1.76, 2.507], [0.339, 3.139, 8.875], [5.694, 2.561, 2.363], [10.186, 8.34, 12.252], [1.247, 2.658, 5.559], [4.831, 7.721, 4.526], [8.388, 10.471, 9.842], [7.595, 0.123, 3.377], [9.075, 2.558, 8.992], [13.058, 6.082, 12.418], [0.86, 8.92, 2.458], [2.203, 13.261, 5.28], [4.924, 5.925, 1.159], [0.891, 12.103, 10.248], [13.373, 8.076, 5.783], [10.706, 7.225, 3.604], [10.767, 1.62, 2.594], [8.644, 3.732, 3.957], [10.826, 9.052, 0.1], [6.2, 0.929, 10.032], [11.328, 8.561, 8.806], [2.388, 7.82, 13.333], [6.813, 2.597, 6.237], [12.768, 9.999, 13.638], [6.362, 2.956, 13.088], [1.792, 7.144, 2.878], [7.975, 0.202, 1.062], [8.886, 13.155, 7.6], [13.575, 13.704, 3.001], [4.255, 13.912, 0.091], [11.933, 10.451, 3.329], [3.894, 10.299, 6.812], [8.926, 12.406, 0.866], [0.51, 0.618, 13.6], [9.696, 5.38, 10.617], [5.407, 13.419, 7.049], [5.188, 11.685, 3.889], [5.876, 8.223, 8.34], [8.894, 7.192, 2.686], [13.114, 11.02, 10.451], [12.124, 1.296, 6.051], [9.238, 13.638, 11.306], [3.723, 2.341, 7.578], [2.651, 8.661, 10.028], [9.711, 10.144, 6.059]], "Sb": [[11.196, 3.658, 9.573], [12.674, 5.888, 0.956], [2.374, 6.192, 10.092], [10.414, 7.719, 6.146], [7.888, 8.086, 9.861], [13.584, 9.214, 8.123], [13.858, 2.864, 12.683], [3.928, 0.552, 9.247], [0.334, 1.207, 7.305], [11.643, 13.804, 11.825], [3.948, 2.318, 4.209], [13.895, 4.981, 7.299], [10.339, 10.987, 8.293], [6.138, 11.012, 7.853], [2.124, 13.191, 2.754], [11.211, 12.799, 3.79], [4.201, 2.44, 0.403], [5.571, 5.579, 3.56], [2.348, 13.428, 12.407], [13.223, 2.122, 3.962], [3.515, 10.007, 13.266], [6.883, 8.939, 5.103]]}}, "structure_relaxed_by_dft": {"cubic_cell_side_angstrom": 14.07, "positions_angstrom": {"Ge": [[13.654, 10.34, 5.041], [4.669, 4.403, 8.106], [3.557, 7.633, 1.404], [4.01, 12.332, 5.911], [5.388, 2.788, 11.153], [11.03, 6.278, 12.454], [9.843, 0.535, 9.411], [4.889, 9.175, 10.292]], "S": [[5.058, 11.403, 10.206], [1.767, 11.662, 13.925], [4.432, 9.674, 1.61], [13.411, 11.566, 6.878], [5.029, 13.157, 2.818], [3.495, 4.58, 4.164], [13.521, 9.473, 11.888], [11.545, 5.056, 7.455], [10.956, 12.768, 1.218], [8.101, 12.704, 4.307], [10.546, 5.391, 0.348], [3.184, 2.443, 11.101], [11.686, 2.318, 12.592], [3.181, 6.035, 7.818], [12.079, 0.314, 9.441], [6.287, 8.338, 11.801], [14.015, 3.727, 1.056], [0.099, 6.61, 9.439], [10.351, 3.435, 3.229], [1.619, 10.336, 4.016], [6.253, 4.712, 6.541], [5.731, 4.711, 10.035], [8.821, 2.824, 6.1], [8.225, 8.456, 3.08], [8.462, 7.125, 6.628], [2.315, 1.666, 2.447], [0.305, 3.208, 8.899], [5.756, 2.531, 2.168], [10.37, 8.457, 12.294], [1.155, 2.698, 5.482], [5.054, 7.547, 4.821], [8.448, 10.593, 9.872], [7.311, 0.104, 3.4], [9.18, 2.642, 9.147], [13.271, 6.165, 12.565], [0.958, 8.965, 2.612], [2.197, 13.417, 5.325], [5.048, 6.043, 1.193], [0.693, 12.236, 10.294], [13.527, 8.263, 5.928], [11.136, 7.324, 4.068], [10.891, 1.608, 2.463], [8.529, 3.292, 4.027], [10.9, 9.313, 14.012], [6.117, 0.979, 10.061], [11.485, 8.619, 8.774], [2.471, 7.918, 13.538], [6.869, 2.684, 6.481], [12.989, 10.025, 13.694], [6.317, 3.117, 13.09], [1.976, 7.226, 2.984], [7.905, 0.013, 1.209], [8.973, 13.379, 7.78], [13.677, 0.005, 2.976], [4.38, 0.081, 13.89], [12.282, 10.652, 3.351], [3.871, 10.425, 6.977], [8.916, 12.391, 1.137], [0.593, 0.653, 13.688], [9.876, 5.506, 10.745], [5.391, 13.577, 7.143], [5.161, 11.635, 4.088], [5.9, 8.33, 8.452], [9.331, 6.78, 3.451], [13.128, 11.112, 10.519], [12.167, 1.342, 6.144], [9.427, 13.826, 11.469], [3.747, 2.479, 7.507], [2.716, 8.753, 10.237], [9.927, 10.428, 6.125]], "Sb": [[11.318, 3.79, 9.658], [12.908, 5.904, 0.935], [2.444, 6.269, 10.162], [10.727, 8.119, 6.461], [7.947, 8.185, 9.911], [13.822, 9.468, 8.263], [0.015, 2.894, 12.794], [3.838, 0.706, 9.232], [0.302, 1.309, 7.296], [11.858, 14.004, 11.923], [4.11, 2.192, 4.047], [14.037, 5.116, 7.393], [10.344, 11.342, 8.412], [6.099, 11.188, 7.964], [2.157, 13.294, 2.816], [11.468, 13.02, 3.656], [4.205, 2.498, 0.249], [5.687, 5.49, 3.55], [2.418, 13.598, 12.465], [13.15, 2.289, 4.06], [3.598, 10.112, 13.405], [7.081, 8.792, 5.314]]}}, "run_times": ["melt and quench on a learned NEP in LAMMPS, and an anneal on PET-MAD-S 1.6, 6 runs (100 atoms): 750 to 1,045 s each on 4 vCPUs (AMD EPYC, Intel Xeon).", "r²SCAN+rVV10 relaxation in VASP, 6 runs (100 atoms): 785 to 1,407 s each on 16 vCPUs (AMD EPYC, Intel Xeon).", "r²SCAN response to a field in VASP, 3 runs (100 atoms): 1,414 to 2,064 s each on 16 vCPUs (Intel Xeon).", "r²SCAN+rVV10 force constants in VASP, 2 runs (100 atoms): 395 to 611 s each on 16 vCPUs (Intel Xeon).", "r²SCAN+rVV10 elastic constants in VASP, 6 runs (100 atoms): 856 to 1,220 s each on 16 vCPUs (AMD EPYC, Intel Xeon).", "HSE06 levels in VASP, 4 runs (100 atoms): 134 to 1,249 s each on 16 vCPUs (AMD EPYC, Intel Xeon).", "r²SCAN optical spectrum in VASP, 4 runs (100 atoms): 411 to 889 s each on 16 vCPUs (AMD EPYC, Intel Xeon).", "r²SCAN+rVV10 force constants in VASP, with no result: 414 s on 16 vCPUs (AMD EPYC).", "r²SCAN response to a field in VASP, with no result: 71 s on 16 vCPUs (Intel Xeon)."]}